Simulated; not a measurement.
{"formula": "Sr4Zr4O11", "space_group": "P1", "property": "electronic permittivity and Born charges", "method": {"name": "HSE06 perturbation theory, with the ions held, on the structure from r²SCAN", "program": "dft", "known_error": "In our tests of HSE06 on 19 crystals without moments, the electronic permittivity was typically 2% from the measured one, and at worst 35% too low."}, "notes": ["The indices and the reflectance, at normal incidence, hold well below the gap and above the vibrations, and the polarisability is by Clausius and Mossotti's relation. A single permittivity is a mean over directions, and the single index and the reflectance follow from the mean electronic permittivity. The principal indices are listed lowest first, and the birefringence is their spread.", "Tensors have x along a and y in the plane of a and b, and a Born tensor is that of the atom at its site's listed position, with a row for each direction of the field. An element's sites are numbered in the structure's order.", "The structure's stability wasn't tested in HSE06."], "caution": "Some of these results are doubtful; see the notes after them.", "values": {"electronic_permittivity": 5.06, "refractive_index": 2.25, "principal_refractive_indices": [2.189, 2.257, 2.298], "birefringence": 0.109, "reflectance_below_the_gap": 0.148, "electronic_polarisability_Å3_per_formula_unit": 38.2, "electronic_permittivity_tensor": [[5.25, -0.07, 0.01], [-0.07, 5.12, 0.02], [0.01, 0.02, 4.79]], "born_charges_e": [{"site": "Sr1", "mean": 2.56, "tensor": [[2.6, 0.01, -0.19], [-0.02, 2.54, -0.17], [-0.13, -0.13, 2.53]]}, {"site": "Sr2", "mean": 2.42, "tensor": [[2.49, -0.11, 0.14], [-0.11, 2.39, 0.14], [0.07, 0.13, 2.39]]}, {"site": "Sr3", "mean": 2.4, "tensor": [[2.49, 0.05, -0.1], [0.09, 2.35, -0.06], [0, 0.01, 2.36]]}, {"site": "Sr4", "mean": 2.49, "tensor": [[2.52, 0.17, 0.11], [0.19, 2.42, 0.11], [0.14, 0.13, 2.52]]}, {"site": "Zr1", "mean": 5.29, "tensor": [[5.44, 0.91, -0.74], [0.38, 5.34, 0.16], [0.45, 0.14, 5.09]]}, {"site": "Zr2", "mean": 6.01, "tensor": [[5.82, 0.25, 0.46], [-0.22, 5.68, 0.07], [-0.34, -0.15, 6.54]]}, {"site": "Zr3", "mean": 5.3, "tensor": [[5.47, 0.26, 0.72], [0.73, 5.37, 0.11], [-0.45, 0.23, 5.05]]}, {"site": "Zr4", "mean": 6.05, "tensor": [[5.77, -0.26, -0.46], [0.16, 5.79, -0.11], [0.36, -0.07, 6.6]]}, {"site": "O1", "mean": -2.88, "tensor": [[-1.9, 0.07, 0.01], [0.2, -1.78, -0.1], [0.28, -0.3, -4.97]]}, {"site": "O2", "mean": -2.81, "tensor": [[-3.05, -1.31, 0.02], [-1.25, -3.28, -0.09], [0.04, -0.09, -2.09]]}, {"site": "O3", "mean": -2.96, "tensor": [[-3.1, -2.27, -0.01], [-1.34, -4.29, 0.07], [0.01, -0.01, -1.5]]}, {"site": "O4", "mean": -2.81, "tensor": [[-3.09, 1.32, 0], [1.34, -3.12, -0.07], [-0.02, -0.12, -2.2]]}, {"site": "O5", "mean": -2.89, "tensor": [[-1.86, 0.07, 0.06], [0.09, -1.79, 0.1], [-0.35, 0.34, -5.02]]}, {"site": "O6", "mean": -2.84, "tensor": [[-2.03, 0.07, 0.05], [-0.05, -1.8, -0.02], [0.22, -0.26, -4.68]]}, {"site": "O7", "mean": -3.68, "tensor": [[-4.52, 1.96, 0.06], [2.05, -4.5, 0.03], [-0.02, 0.03, -2.02]]}, {"site": "O8", "mean": -3.01, "tensor": [[-3.39, 1.25, 0], [1.28, -3.36, -0.03], [0, -0.09, -2.3]]}, {"site": "O9", "mean": -3.02, "tensor": [[-4.41, -1.32, -0.05], [-2.24, -3.15, 0.02], [0.06, 0.04, -1.51]]}, {"site": "O10", "mean": -2.8, "tensor": [[-3.24, -1.24, 0], [-1.32, -3.09, -0.07], [0, -0.05, -2.06]]}, {"site": "O11", "mean": -2.82, "tensor": [[-2.0, 0.11, -0.09], [0.03, -1.72, -0.09], [-0.31, 0.2, -4.73]]}]}, "structure": {"cell": {"a": 5.814, "b": 5.828, "c": 8.22, "alpha": 89.85, "beta": 89.99, "gamma": 90.02}, "sites": [["Sr", "1a", 0, 0, 0], ["Sr", "1a", 0.0069, 0.0442, 0.499], ["Sr", "1a", 0.5013, 0.5521, 0.4999], ["Sr", "1a", 0.5124, 0.4985, 0.0065], ["Zr", "1a", 0.0032, 0.5232, 0.7533], ["Zr", "1a", 0.0079, 0.5227, 0.2521], ["Zr", "1a", 0.5043, 0.0225, 0.7543], ["Zr", "1a", 0.5052, 0.0242, 0.253], ["O", "1a", 0.0782, 0.5422, 0.0039], ["O", "1a", 0.2235, 0.8064, 0.2934], ["O", "1a", 0.2296, 0.7948, 0.7117], ["O", "1a", 0.2938, 0.31, 0.289], ["O", "1a", 0.4327, 0.0345, 0.0045], ["O", "1a", 0.5735, 0.014, 0.5061], ["O", "1a", 0.7272, 0.7453, 0.7972], ["O", "1a", 0.7224, 0.7385, 0.2227], ["O", "1a", 0.7749, 0.2488, 0.7937], ["O", "1a", 0.7926, 0.2374, 0.2154], ["O", "1a", 0.9391, 0.5, 0.5057]], "relaxed_in": "r²SCAN", "starting_structure": "a calculated one from the Open Quantum Materials Database"}, "ground_state": {"method": "r²SCAN", "program": "dft", "energy_above_hull_meV_per_atom": 58, "magnetic_order": "none"}, "notes_on_the_results": {"notes": ["Where the gap without exact exchange is narrow or closed, as it is here, HSE06's electronic permittivity can be far off.", "The remaining notes are on the crystal's structure and ground state.", "At its size, the gap in r²SCAN is typically 20 to 40% too narrow, by our tests, and can be under half the real one."]}, "run_times": {"this_property": ["HSE06 single point (19 atoms, 36 k-points): 46 s on 16 vCPUs (Intel Xeon).", "HSE06 DFPT permittivity and Born charges with their ground state (19 atoms, 36 k-points, further k-points of its own for the field's response): 14 min on 32 vCPUs (Intel Xeon).", "Together these used 7.7 vCPU-hours."]}}